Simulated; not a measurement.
{"film": "W", "face": "W(110)", "precursor": "WOCl4", "co_reactants": ["AlH3(N(CH3)3)"], "about": "A calculated cycle of thermal atomic layer deposition (ALD), in growth on one face of the film itself, so it says nothing of nucleation on another material. Its values are calculated, and use a measurement only where they say so. The precursor and the process may never have been tried, and volatility wasn't calculated. * marks an adsorbed species, (g) a gas and (s) a solid. Formulas show which atoms are joined, and no multiple bonds.", "caveat": "In rev-vdW-DF2's tests of this slab with Cl, CO and an adatom, a finer k-mesh than the energies' moved an energy of adsorption by up to 0.04 eV (2.1%), a wider cell (where the site was the same) by 0.010 eV (0.5%), and more held layers by 0.02 eV (0.8%), where the percentages are of those energies' mean size.", "series": ["Thermal ALD on W(110) with AlH3(N(CH3)3), in which the metal's precursor changes", "Thermal ALD on W(110) from WOCl4, in which the co-reactant changes", "Thermal ALD from WOCl4 and AlH3(N(CH3)3), in which the film or its face changes"], "conditions": "WOCl4 at 10 Pa for 2 s, then AlH3(N(CH3)3) at 100 Pa for 10 s, each followed by 5 s in vacuum.", "method": {"slab": "The slab was cut from the crystal at rev-vdW-DF2's lattice (a = 3.172 Å), and is 6.7 Å thick, with its lowest 50% of atoms held.", "dft": "Plane-wave PAW DFT in our DFT code. Each adsorbed fragment and each step was calculated alone on a slab about 11 to 14 Å wide. Learned potentials proposed poses and paths, and rev-vdW-DF2 gave the structures and the adsorbates' harmonic vibrations. r²SCAN+rVV10, optB88-vdW and RPBE are single points on those. optB88-vdW is close kin to rev-vdW-DF2, so their agreement shows little. RPBE has no dispersion, and can leave a molecule unbound on those structures, which acts as a false barrier to its landing, so its kinetics means little for bulky precursors.", "network": "The steps were listed by rule: the loss of each ligand, the scissions of small fragments, chosen transfers of H and of ligands, and the ways to volatile products. A step outside that list may be faster. A metal complex or silane that any of our cycles doses is taken only in the pose in which it lands, even where a step makes it on the face. Some have a form that is lower by 0.2 to about 2 eV, so such a step can be far too slow. A larger ligand breaks down only by the one or two routes that a rough search with the learned potential PET-MAD found easiest, and takes H in one order. That choice matters: for one Ru precursor, adding other cycles' carbon fragments cut the growth 7 to 600 times, and the precursor's own deposition thousands of times. The co-reactant by itself runs on all this cycle's steps, which depend on the precursor's ligands, so its own deposit, and whether growth counts as self-limited, can differ greatly between cycles on one face.", "rates": "Harmonic transition-state theory, on the adsorbates' own modes less a saddle's lowest, with those under 50 cm⁻¹ raised to that, and ideal gases with their full entropy. There's no tunnelling, and equivalent paths count once. Diffusion and a molecule's landing in its adsorbed state are assumed to have no barrier. An atom joins or leaves a solid, with no barrier, as a bare adatom. On a flat face a lone one usually lies well above the solid, so the last ligand may leave more easily at a real step or island. A metal atom can also do so with one of the face's O, as at a kink, and in a further run with one halogen. Either can give etching, which may or may not be real. Where DFT's layers of a compound film's own elements, or of Al or Zn, gather into islands, atoms also pass straight between those and the solids, which can speed etching as well as growth, though a step's values are a lone adatom's. Other atoms first have to leave theirs.", "simulation": "Our own mean-field rate equations, with 15 sites a nm² and nothing fitted to measurements, ran from the clean face for up to 100 cycles. Residues can go on building up for thousands, so even a growth that isn't marked as still changing may later fall, or stop. By-products never return, one with a metal, Si or B but no C or H leaves no faster than its vapour pressure in that functional allows (where it isn't also a reactant, and the calculated solids and 100 Pa of O2 can make it up; RPBE's is often many powers of ten above the others', and can give false etching), and the face keeps its structure. In a cycle, residues stay on top and block the face, and a solid that their chemical potentials favour is only noted. The precursor was also run by itself, on the steps that all its cycles on this face share, and once more with its metal's carbides, nitrides, oxides and phosphides free to grow and one atomic layer of the film within reach. Any carbon of its own can also become graphite, with no barrier, in a third such run, and in no other. In those three its own O, and its N except on a nitride, are crowded as its other fragments are. No other solid has a surface of its own, so the model can miss the growth of an oxide that ends a real window. The cycles ended sooner only where they repeated exactly, or were very slow to integrate. Any others are marked as still changing if their deposit varied by over 5% plus 0.005 atoms a nm² in the last 30, unless they swing. A swing's mean can depend on the time steps. Bare foreign adatoms that are under 1e-20 a site name no solid, unless the face also holds islands of them, or bare carbon chains.", "crowding": "A fragment's binding weakens as in DFT's layers of it, or of one with the same two or more atoms other than H, and steeply beyond the densest, which a small cell can make too sharp for a large ligand. Any other, and NH3, is raised by the layer's spreading pressure times its van der Waals footprint, and if it's volatile by at most its binding. Any attraction in DFT's layers is left out, unless single atoms gather into islands. A gas with a calculated vapour pressure counts as volatile above 1e-4 Pa, a sharp switch that can itself start or stop the growth. Only this cycle's own layers lend their curves, so another cycle on this face may crowd the same fragment differently. A molecule that may lie on top of the layer takes almost no room, so one that evaporates slowly can pile up past a layer. A metal complex's saddle is raised as its reactants are, and any other by the mean of its two sides. There are no hydrogen bonds between unlike species, so NH3 and H2O are hindered too much. In 5678 of our rev-vdW-DF2 calculations of a fragment or a saddle in a layer of another, made after this rule was chosen, the mean rise was 0.52 eV, and 0.80 eV by this rule, whose mean error was 0.50 eV (77% of the rises' mean size). 40% of those layers were of O, CO, Cl or F, and 75% on pure metals. A full layer can jam, since a step's products need their whole size in it, which can give a false lack of growth. Growth can be very sensitive to those sizes: making one residue 7% smaller cut one cycle's a hundredfold, and giving fragments that differ only in H their own sizes, in place of one, moved some onsets by over 200 K, in several functionals alike. The model also assumes that H crowds only H, that bare metal atoms crowd only each other, that a co-reactant's own O, N, halogen, Si, B, Al or Zn species crowd only each other (but for O beside a halide or oxide precursor), and that all the rest crowd each other. In DFT's layers those groups do crowd each other. The assumption stands in for a real layer's defects and for reactions on top of it, so the groups' amounts can add up to more than a real face holds. One further run has a single group. Where a layer was calculated in two cells, and its lone fragment binds more strongly in the wider one than in the narrower, that gain is left out, as is any smaller repulsion. Once off its Al, the alane's amine is crowded with the precursor's residues, on its own layer's curve, but is raised by at most its binding."}, "checks_against_measurements": ["This model missed our pass mark against published processes (70% of each outcome right, and temperatures within 50 K, better than guessing their median and 75% in order). So did an earlier version, whose cases guided its changes. It ran at its own doses, on flat faces, and is fitted to no case, but wasn't built blind to any. Growth counted, self-limited or not, at any temperature that the paper tried, unless one foreign solid stayed favoured. The figures are rev-vdW-DF2's. Its new cases are too few for a pass. Of 6 processes that grew the metal, it grew it in 3, but all of those are just old cases with one more dose. In 6 that grew an oxide or a nitride, it grew no metal, but nothing else either. For 7 precursors, its temperatures of decomposition were a mean 219 K from the published ones (42% of the absolute temperature; +162 K with its sign), or 120 K (23%; +40 K) if their carbon can become graphite, against 85 K for guessing their median. Many of the published ones are only upper bounds, and one is disputed. On the old cases, which are no test of the changes, it grew the metal in 19 of the 24 that did (RPBE in 4, and rev-vdW-DF2 in 2 if every adsorbate crowds every other), and wrongly in 3 of the 11 that didn't. It was off by 78 K (16%; +58 K) in 18 lowest reported temperatures of growth, against 47 K for guessing, and by 267 K (50%; +255 K) in 8 of decomposition, or 126 K (24%; +37 K) with graphite, against 86 K. Temperatures outside 50 to 650 °C count as those ends, and without graphite 9 of the 15 precursors didn't decompose below 650 °C. Most of the processes that grew the metal burn the ligands of Ru, Rh or Ir, and none confirms the model's growth from a chloride, or of a silicide or an aluminide.", "The model also missed our pass mark on published processes for Co, Cu, Ni, Pt, W and four nitrides, with no silicide or aluminide among them. They were listed beforehand, but the model was then changed after runs on closely related cycles, and a few weren't calculated. In rev-vdW-DF2 it grew the metal in 13 of 15 that did (7 if every adsorbate crowds every other, and 4 in RPBE), though two of those were only a Cu precursor's own decomposition. The count stayed at 13 until more of nitrogen's steps were added, which made it 14, but that came after these results had been seen, so the gain is no test. It grew the metal in just 2 of 12 more that had been set aside as poorer tests. It grew a conducting nitride in 2 of 10 that did, and only from 450 °C. Of 28 that gave an oxide, another nitride or nothing, it wrongly grew the conductor in 11 (4 with that crowding), and nothing in 14. With O₂ or O₃ as the only co-reactant, all 12 processes of Co, Cu, Ni and W really gave oxides, but it gave the metal in 7. It was off by a mean 122 K (23% of the absolute temperature; +89 K with its sign) in 11 lowest reported temperatures of growth, most of all on the nitrides, against 79 K for guessing their median. In 11 temperatures of decomposition, many only bounds and none on Cu or Ni, it was off by 264 K (51%; +264 K), or 135 K (26%; +84 K) with graphite, against 66 K. Those figures count as 650 °C the 2 that didn't grow below that, and the 7 that didn't decompose (1 with graphite).", "Against the tabulated enthalpies of 26 whole reactions of 12 precursors (halides, carbonyls and RuO₄), for each molecule of precursor, the mean absolute error was 1.57 eV (47% of the mean size) in rev-vdW-DF2, 1.59 (47%) in r²SCAN+rVV10, 1.94 (57%) in optB88-vdW and 1.76 (52%) in RPBE. Every one was too far uphill in every method, so the methods' spread doesn't show this error. VASP repeated three of them in all but RPBE, and was a further 0.05 to 0.36 eV uphill (2% to 13% of the error). In rev-vdW-DF2, 93 differences between them of over 0.3 eV (5.1 on average) were 15% off, and 95% had the right sign. So rev-vdW-DF2 missed our pass mark (0.5 eV and 15%). For 3 that burn two precursors' ligands, the mean absolute error was 5.53 eV (8.9% of the mean size) in rev-vdW-DF2, 4.46 (7.1%) in r²SCAN+rVV10, 5.67 (9.1%) in optB88-vdW and 4.88 (7.8%) in RPBE. So rev-vdW-DF2 missed our pass mark (the same).", "Against 15 barriers of small molecules on Ru, Rh, Ir and NiAl, derived from measurements (three are those of functionals that match molecular beams, one of them RPBE), the mean absolute error was 0.41 eV (46% of the mean size) in rev-vdW-DF2, 0.50 (55%) in r²SCAN+rVV10, 0.35 (39%) in optB88-vdW and 0.16 (18%) in RPBE. On average rev-vdW-DF2 put the 7 from the gas 0.56 eV (77%) too low, the 5 splittings on the surface 0.29 eV (31%) too low and the 3 recombinations 0.28 eV (22%) too high. In rev-vdW-DF2, 29 differences between them of over 0.2 eV (0.87 on average) were 58% off, and 86% had the right sign. So rev-vdW-DF2 missed our pass mark (0.2 eV and 25%, with differences under 50% off and 85% right in sign). RPBE met it. Trends between faces are barely tested. No measured case had a halogen, a precursor or a large ligand, or was on Mo or a silicide.", "Against 9 binding energies of H, O and small molecules on Ru, Rh and Ir, derived from measurements, the mean absolute error was 0.33 eV (29% of the mean size) in rev-vdW-DF2, 0.49 (43%) in r²SCAN+rVV10, 0.33 (29%) in optB88-vdW and 0.29 (25%) in RPBE. In rev-vdW-DF2, all of them were too strong. RPBE's error is mostly that of NH₃ and two alkanes, which it binds too weakly or not at all. In rev-vdW-DF2, 7 differences between them of over 0.2 eV (0.61 on average) were 25% off, and 100% had the right sign. So rev-vdW-DF2 missed our pass mark (0.2 eV and 25%, with differences under 50% off and 85% right in sign). Trends between faces are barely tested. No measured case had a halogen, a precursor or a large ligand, or was on Mo or a compound."], "this_network": {"fragments": 103, "steps": {"with a saddle": 177, "with no saddle on their lowest proposed path": 5, "with an estimated top": 9, "dropped, since a fragment of theirs falls apart by itself": 2, "left out for want of a value": 1}, "layers": 20, "left_out": ["AlH3Cl* + WOCl3* → WHOCl3* + AlH2Cl*"]}, "how_steps_are_given": "Each functional's list is the reaction energy and the barrier (electronic, in eV), and log10 of the rate constant per second at 200, 300 and 400 °C. All are for the bare face, and count from reactants that lie apart, so crowding changes them. A rate is the constant times each reactant's coverage, and a landing's is for one site at its dose's pressure. The bonds and the prefactor are rev-vdW-DF2's, and the prefactor goes with the electronic barrier at 300 °C. The lists of fastest steps rank only scissions, chosen transfers and desorption, and not additions or most other reverse steps, which may be faster.", "cycle": {"simulation": "rev-vdW-DF2's at 50 °C", "outcome": "growth, with solid Al2O3 favoured; the co-reactant by itself, from the clean face, goes on depositing its own metal", "its mean cycle's balance for each W atom, to two figures, without traces but with side reactions, which an endless supply of gas can make huge": "2.1 AlH3(N(CH3)3)(g) + 2 WOCl4(g) → W(s) + WO2Cl2(g) + 1.7 AlCl3(g) + 0.44 AlHCl2(g) + 2.1 N(CH3)3(g) + 3 H2(g)", "doubt": "For its gases to leave at 50 °C, the model's crowding has to weaken their binding: AlCl3's by at least 1.3 eV, WO2Cl2's by at least 2.8 eV and AlHCl2's by at least 1.8 eV. On a real face they may stay, or react in another way.", "route": "One closed route along that cycle's net flows, for one unit of W. Others run beside it, so its net reaction needn't be the balance.", "net": {"reaction": "2 AlH3(N(CH3)3)(g) + 2 WOCl4(g) → W(s) + WO2Cl2(g) + 2 AlCl3(g) + 2 N(CH3)3(g) + 3 H2(g)", "electronic energy, and free energy at 200, 300 and 400 °C with each gas at 1 bar, in eV": {"rev-vdW-DF2": [-4.09, -6.77, -7.28, -7.8], "r²SCAN+rVV10": [-4.32, -6.99, -7.51, -8.03], "optB88-vdW": [-3.84, -6.51, -7.03, -7.55], "RPBE": [-4.74, -7.42, -7.94, -8.45]}, "agreement": "The functionals agree on the sign at 300 °C, where they differ by up to 0.91 eV, or 12% of its mean size.", "by_other_methods": {"about": "Enthalpy at 298 K, partly from measurement. The gases and the solid's free atoms are in each method, in Gaussians, with rev-vdW-DF2's vibrations. The atoms condense by their elements' measured enthalpies of sublimation (CRC Handbook, 2000), and a compound forms from its elements in rev-vdW-DF2. It has no spin–orbit coupling, whose lowering of a heavy atom would put deposition further downhill. No rate or simulation uses it. Against the tabulated enthalpies of 12 reductions of gaseous halides and oxides by H₂, the mean absolute error was 0.46 eV (20% of the mean size) in ωB97M-V, 0.55 (23%) in ωB97M(2) and 0.35 (15%) in CCSD(T). So ωB97M-V missed our pass mark (0.5 eV and 15%). On the 26 reactions by which the slabs' methods were checked, the mean absolute error was 0.72 eV (21% of the mean size) in ωB97M-V, 0.85 (25%) in ωB97M(2) and 0.32 (9.4%) in CCSD(T). On the 3 that burn ligands, the mean absolute error was 1.68 eV (2.7% of the mean size) in ωB97M-V, 1.68 (2.7%) in ωB97M(2) and 0.32 (2.1%) in CCSD(T) (on the 1 that gave a value). No scored case had Rh or Ir.", "enthalpy_at_25_°C_eV": {"CCSD(T)": -5.31, "ωB97M-V": -5.53, "ωB97M(2)": -4.7}}}, "doses": [{"dose": "WOCl4", "sum": "2 WOCl4(g) + 2 Al(N(CH3)3)* → W(s) + WO2Cl2(g) + 2 AlCl3(g) + 2 N(CH3)3(g)", "steps": [{"step": "WOCl4(g) → WOCl4*", "times": "2", "rev-vdW-DF2": [-4.74, 0.0, 3.6, 3.6, 3.6], "r²SCAN+rVV10": [-5.32, 0.0, 3.6, 3.6, 3.6], "optB88-vdW": [-4.64, 0.0, 3.6, 3.6, 3.6], "RPBE": [-2.7, 0.0, 3.6, 3.6, 3.6]}, {"step": "WOCl4* → WOCl3* + Cl*", "times": "2", "note": "Its lowest proposed path had no saddle. Any further barrier is the height of a pose on that path over the lowest one.", "rev-vdW-DF2": [-1.22, 0.0, 13.0, 13.1, 13.1], "r²SCAN+rVV10": [-1.28, 0.0, 13.0, 13.1, 13.1], "optB88-vdW": [-1.22, 0.0, 13.0, 13.1, 13.1], "RPBE": [-1.4, 0.0, 13.0, 13.1, 13.1], "log10_prefactor": 13.1}, {"step": "Al(N(CH3)3)* → Al* + N(CH3)3*", "times": "2", "rev-vdW-DF2": [0.31, 1.0, 3.0, 4.8, 6.0], "r²SCAN+rVV10": [0.4, 1.18, 1.1, 3.2, 4.7], "optB88-vdW": [0.3, 0.98, 3.3, 5.0, 6.2], "RPBE": [0.8, 1.14, 1.5, 3.6, 5.0], "bonds_at_the_saddle": "Al–N 3.17 Å", "log10_prefactor": 13.6}, {"step": "WOCl3* → WOCl2* + Cl*", "times": "2", "note": "In DFT further bonds parted beyond its top.", "rev-vdW-DF2": [-0.37, 0.21, 10.4, 10.8, 11.1], "r²SCAN+rVV10": [-0.51, 0.18, 10.7, 11.1, 11.3], "optB88-vdW": [-0.3, 0.27, 9.8, 10.3, 10.6], "RPBE": [-0.32, 0.49, 7.4, 8.3, 9.0], "bonds_at_the_saddle": "W–Cl 2.77 Å", "log10_prefactor": 12.7}, {"step": "N(CH3)3* → N(CH3)3(g)", "times": "2", "rev-vdW-DF2": [1.23, 1.23, 4.6, 6.7, 8.1], "r²SCAN+rVV10": [1.43, 1.43, 2.5, 5.0, 6.7], "optB88-vdW": [1.28, 1.28, 4.1, 6.3, 7.8], "RPBE": [13.0, 13.1, 13.1], "log10_prefactor": 17.5}, {"step": "WOCl2* → WCl2* + O*", "note": "Its lowest proposed path had no saddle. Any further barrier is the height of a pose on that path over the lowest one.", "rev-vdW-DF2": [-0.92, 0.34, 8.7, 9.3, 9.7], "r²SCAN+rVV10": [-0.95, 0.29, 9.2, 9.7, 10.1], "optB88-vdW": [-0.89, 0.36, 8.5, 9.1, 9.6], "RPBE": [-0.72, 0.48, 7.1, 8.0, 8.6], "log10_prefactor": 12.3}, {"step": "WOCl2* → WOCl* + Cl*", "rev-vdW-DF2": [-0.9, 0.23, 10.2, 10.6, 10.9], "r²SCAN+rVV10": [-0.91, 0.25, 9.9, 10.4, 10.7], "optB88-vdW": [-0.86, 0.23, 10.2, 10.6, 10.9], "RPBE": [-0.73, 0.24, 10.1, 10.5, 10.8], "bonds_at_the_saddle": "W–Cl 2.79 Å", "log10_prefactor": 12.6}, {"step": "WCl2* → WCl* + Cl*", "rev-vdW-DF2": [0.08, 0.74, 5.3, 6.7, 7.7], "r²SCAN+rVV10": [-0.05, 0.8, 4.7, 6.2, 7.3], "optB88-vdW": [0.09, 0.75, 5.3, 6.7, 7.7], "RPBE": [-0.1, 0.79, 4.8, 6.3, 7.3], "bonds_at_the_saddle": "W–Cl 3.09 Å", "log10_prefactor": 13.2}, {"step": "WOCl* + O* → WO2Cl*", "rev-vdW-DF2": [0.89, 1.05, 2.3, 4.2, 5.6], "r²SCAN+rVV10": [0.94, 1.05, 2.3, 4.2, 5.6], "optB88-vdW": [0.87, 1.01, 2.7, 4.6, 5.9], "RPBE": [0.78, 0.88, 4.1, 5.7, 6.8], "bonds_at_the_saddle": "W–O 3.10 Å", "log10_prefactor": 13.4}, {"step": "WCl* → W* + Cl*", "rev-vdW-DF2": [-0.03, 0.47, 7.5, 8.4, 9.0], "r²SCAN+rVV10": [-0.03, 0.55, 6.6, 7.6, 8.3], "optB88-vdW": [0.03, 0.49, 7.3, 8.2, 8.8], "RPBE": [0.32, 0.77, 4.3, 5.7, 6.7], "bonds_at_the_saddle": "W–Cl 2.92 Å", "log10_prefactor": 12.5}, {"step": "WO2Cl* + Cl* → WO2Cl2*, with no saddle by assumption", "note": "Many starts of WO2Cl2* fell apart as they relaxed on the learned potential PET-MAD, so the simulation lets it split and rejoin with no saddle, beside any path that has one. DFT didn't test that.", "reaction_energy_eV": {"rev-vdW-DF2": 0.67, "r²SCAN+rVV10": 0.77, "optB88-vdW": 0.61, "RPBE": 0.78}}, {"step": "WO2Cl2* → WO2Cl2(g)", "rev-vdW-DF2": [4.09, 4.09, -25.0, -17.5, -12.3], "r²SCAN+rVV10": [4.62, 4.62, -30.6, -22.2, -16.3], "optB88-vdW": [4.08, 4.08, -24.8, -17.4, -12.2], "RPBE": [2.31, 2.31, -5.9, -1.8, 1.1], "log10_prefactor": 18.5}, {"step": "Al* + Cl* → AlCl*", "times": "2", "note": "Its top is the highest of several saddles.", "rev-vdW-DF2": [0.16, 0.56, 7.0, 8.1, 8.8], "r²SCAN+rVV10": [0.2, 0.69, 5.6, 6.9, 7.8], "optB88-vdW": [0.08, 0.55, 7.2, 8.2, 8.9], "RPBE": [-0.25, 0.58, 6.9, 8.0, 8.7], "bonds_at_the_saddle": "Al–Cl 2.56 Å", "log10_prefactor": 13.0}, {"step": "W* → W(s)", "reaction_energy_eV": {"rev-vdW-DF2": -1.3, "r²SCAN+rVV10": -1.36, "optB88-vdW": -1.22, "RPBE": -1.2}}, {"step": "AlCl3* → AlCl3(g)", "times": "2", "rev-vdW-DF2": [2.45, 2.45, -9.1, -4.7, -1.7], "r²SCAN+rVV10": [2.73, 2.73, -12.1, -7.2, -3.8], "optB88-vdW": [2.43, 2.43, -8.8, -4.5, -1.5], "RPBE": [1.43, 1.43, 1.9, 4.3, 6.0], "log10_prefactor": 16.9}, {"step": "AlHCl2* → AlCl2* + H*", "times": "2", "rev-vdW-DF2": [0.12, 0.12, 11.6, 11.9, 12.1], "r²SCAN+rVV10": [0.11, 0.11, 11.7, 11.9, 12.1], "optB88-vdW": [0.15, 0.15, 11.3, 11.6, 11.9], "RPBE": [0.28, 0.28, 9.9, 10.4, 10.8], "bonds_at_the_saddle": "Al–H 2.23 Å", "log10_prefactor": 12.9}, {"step": "AlCl2* + Cl* → AlCl3*, with no saddle by assumption", "times": "2", "note": "Many starts of AlCl3* fell apart as they relaxed on the learned potential PET-MAD, so the simulation lets it split and rejoin with no saddle, beside any path that has one. DFT didn't test that.", "reaction_energy_eV": {"rev-vdW-DF2": 0.33, "r²SCAN+rVV10": 0.37, "optB88-vdW": 0.22, "RPBE": 0.01}}, {"step": "AlCl* + H* → AlHCl*", "times": "2", "note": "Its lowest proposed path had no saddle. Any further barrier is the height of a pose on that path over the lowest one.", "rev-vdW-DF2": [0.16, 0.2, 10.6, 11.0, 11.2], "r²SCAN+rVV10": [0.21, 0.22, 10.4, 10.8, 11.1], "optB88-vdW": [0.13, 0.2, 10.6, 10.9, 11.2], "RPBE": [0.16, 0.22, 10.4, 10.8, 11.1], "log10_prefactor": 12.7}, {"step": "AlHCl* + Cl* → AlHCl2*", "times": "2", "rev-vdW-DF2": [0.35, 0.36, 8.7, 9.4, 9.8], "r²SCAN+rVV10": [0.42, 0.43, 8.0, 8.8, 9.3], "optB88-vdW": [0.31, 0.33, 9.0, 9.6, 10.0], "RPBE": [0.36, 0.39, 8.4, 9.1, 9.6], "bonds_at_the_saddle": "Al–Cl 2.65 Å", "log10_prefactor": 12.5}]}, {"dose": "AlH3(N(CH3)3)", "sum": "2 AlH3(N(CH3)3)(g) → 2 Al(N(CH3)3)* + 3 H2(g)", "steps": [{"step": "AlH3(N(CH3)3)(g) → AlH3(N(CH3)3)*", "times": "2", "rev-vdW-DF2": [-3.84, 0.0, 4.9, 4.9, 4.9], "r²SCAN+rVV10": [-4.42, 0.0, 4.9, 4.9, 4.9], "optB88-vdW": [-3.68, 0.0, 4.9, 4.9, 4.9], "RPBE": [-2.93, 0.0, 4.9, 4.9, 4.9]}, {"step": "AlH3(N(CH3)3)* → AlH2(N(CH3)3)* + H*, with no saddle by assumption", "times": "2", "note": "Many starts of AlH3(N(CH3)3)* fell apart as they relaxed on the learned potential PET-MAD, so the simulation lets it split and rejoin with no saddle, beside any path that has one. DFT didn't test that.", "reaction_energy_eV": {"rev-vdW-DF2": -0.12, "optB88-vdW": -0.09, "RPBE": -0.15}}, {"step": "AlH2(N(CH3)3)* → AlH(N(CH3)3)* + H*", "times": "2", "rev-vdW-DF2": [0.11, 12.5, 12.7, 12.8], "r²SCAN+rVV10": [-0.25, 0.09, 12.8, 12.9, 13.0], "optB88-vdW": [-0.13, 0.15, 12.2, 12.4, 12.6], "RPBE": [-0.22, 0.11, 12.6, 12.7, 12.9], "bonds_at_the_saddle": "Al–H 1.97 Å", "log10_prefactor": 13.7}, {"step": "AlH(N(CH3)3)* → Al(N(CH3)3)* + H*", "times": "2", "rev-vdW-DF2": [-0.19, 0.1, 12.6, 12.7, 12.8], "r²SCAN+rVV10": [-0.26, 0.09, 12.7, 12.8, 12.9], "optB88-vdW": [-0.15, 0.12, 12.4, 12.5, 12.7], "RPBE": [-0.22, 0.12, 12.4, 12.6, 12.7], "bonds_at_the_saddle": "Al–H 2.13 Å", "log10_prefactor": 13.6}, {"step": "2 H* → H2*", "times": "3", "rev-vdW-DF2": [1.03, 1.07, 2.5, 4.6, 6.0], "r²SCAN+rVV10": [1.21, 1.23, 0.6, 3.0, 4.8], "optB88-vdW": [1.0, 1.05, 2.8, 4.7, 6.1], "RPBE": [1.01, 1.06, 2.7, 4.7, 6.1], "bonds_at_the_saddle": "H–H 1.05 Å", "log10_prefactor": 14.0}, {"step": "H2* → H2(g)", "times": "3", "rev-vdW-DF2": [0.43, 0.43, 10.3, 11.0, 11.5], "r²SCAN+rVV10": [0.58, 0.58, 8.8, 9.7, 10.4], "optB88-vdW": [0.37, 0.37, 11.0, 11.5, 11.9], "RPBE": [0.25, 0.25, 12.2, 12.6, 12.8], "log10_prefactor": 14.8}]}]}, "competing_reactions": {"fastest_steps_of_each_reactant_and_ligand": {"WOCl4*": [{"step": "WOCl4* → WOCl3* + Cl*", "values": "as above"}, {"step": "WOCl4* + Al* → WOCl3* + AlCl*", "rev-vdW-DF2": [-1.06, 11.4, 11.7, 11.9], "r²SCAN+rVV10": [-1.08, 0.26, 10.4, 10.9, 11.2], "optB88-vdW": [-1.14, 0.1, 12.1, 12.3, 12.4], "RPBE": [-1.66, 0.41, 8.8, 9.6, 10.1], "bonds_at_the_saddle": "W–Cl 2.47 Å, Cl–Al 2.97 Å", "log10_prefactor": 13.2}, {"step": "WOCl4* → WCl4* + O*", "rev-vdW-DF2": [-1.08, 0.14, 11.2, 11.5, 11.7], "r²SCAN+rVV10": [-1.16, 0.22, 10.4, 10.8, 11.1], "optB88-vdW": [-1.04, 0.13, 11.3, 11.6, 11.7], "RPBE": [-0.92, 0.09, 11.7, 11.9, 12.0], "bonds_at_the_saddle": "W–O 2.40 Å", "log10_prefactor": 12.7}, {"step": "WOCl4* → WOCl4(g)", "rev-vdW-DF2": [4.74, 4.74, -31.9, -23.3, -17.2], "r²SCAN+rVV10": [5.32, 5.32, -38.1, -28.4, -21.6], "optB88-vdW": [4.64, 4.64, -30.9, -22.4, -16.5], "RPBE": [2.7, 2.7, -10.2, -5.4, -2.0], "log10_prefactor": 18.4}], "AlH3(N(CH3)3)*": [{"step": "AlH3(N(CH3)3)* → AlH2(N(CH3)3)* + H*", "rev-vdW-DF2": [-0.12, 0.09, 12.4, 12.6, 12.7], "r²SCAN+rVV10": [0.09, 12.5, 12.6, 12.7], "optB88-vdW": [-0.09, 0.11, 12.2, 12.4, 12.5], "RPBE": [-0.15, 0.1, 12.3, 12.5, 12.6], "bonds_at_the_saddle": "Al–H 2.06 Å", "log10_prefactor": 13.4}, {"step": "AlH3(N(CH3)3)* → AlH3* + N(CH3)3*", "rev-vdW-DF2": [0.52, 1.43, -1.2, 1.3, 3.1], "r²SCAN+rVV10": [0.62, 1.56, -2.6, 0.2, 2.1], "optB88-vdW": [0.48, 1.43, -1.2, 1.3, 3.1], "RPBE": [0.79, 1.56, -2.5, 0.2, 2.1], "bonds_at_the_saddle": "Al–N 3.14 Å", "log10_prefactor": 13.9}, {"step": "AlH3(N(CH3)3)* → AlH3(N(CH3)3)(g)", "rev-vdW-DF2": [3.84, 3.84, -22.2, -15.3, -10.5], "r²SCAN+rVV10": [4.42, 4.42, -28.4, -20.4, -14.8], "optB88-vdW": [3.68, 3.68, -20.6, -14.0, -9.3], "RPBE": [2.93, 2.93, -12.6, -7.3, -3.7], "log10_prefactor": 18.4}], "N(CH3)3*": [{"step": "N(CH3)3* → CH3N(CH2)CH3* + H*", "rev-vdW-DF2": [-0.84, 0.56, 8.0, 8.8, 9.4], "r²SCAN+rVV10": [-1.06, 0.55, 8.1, 8.9, 9.4], "optB88-vdW": [-0.69, 0.66, 7.0, 8.0, 8.6], "RPBE": [-0.64, 0.7, 6.5, 7.6, 8.3], "bonds_at_the_saddle": "C–H 1.47 Å", "log10_prefactor": 13.7}, {"step": "N(CH3)3* → N(CH3)3(g)", "values": "as above"}, {"step": "N(CH3)3* + O* → CH3N(CH2)CH3* + OH*", "rev-vdW-DF2": [0.44, 1.4, -1.2, 1.2, 2.8], "r²SCAN+rVV10": [0.35, 1.47, -1.9, 0.6, 2.4], "optB88-vdW": [0.57, 1.49, -2.1, 0.4, 2.2], "RPBE": [0.65, 1.57, -3.0, -0.3, 1.6], "bonds_at_the_saddle": "C–H 1.50 Å, H–O 1.17 Å", "log10_prefactor": 13.5}]}, "the_precursor_alone": {"about": "One dose and purge of the precursor on the clean face at 400 °C, in rev-vdW-DF2's simulation.", "gases_given_off_less_taken_up_per_nm2": {"WOCl4(g)": -5.4, "WOCl3(g)": 2.6, "Cl2(g)": 1.2, "WO2Cl2(g)": 0.52, "WCl4(g)": 0.2}, "left_on_each_nm2": {"Cl*": 9.3, "O*": 1.7}, "doubt": "For its gases to leave at 400 °C, the model's crowding has to weaken their binding: WOCl3's by at least 2.3 eV, Cl2's by at least 3.4 eV and WO2Cl2's by at least 1.5 eV. On a real face they may stay, or react in another way.", "one_of_its_routes": "WOCl4(g) → WOCl3(g) + Cl*", "steps": [{"step": "WOCl4(g) → WOCl4*", "values": "as above"}, {"step": "WOCl4* → WOCl3* + Cl*, with no saddle by assumption", "note": "Many starts of WOCl4* fell apart as they relaxed on the learned potential PET-MAD, so the simulation lets it split and rejoin with no saddle, beside any path that has one. DFT didn't test that.", "reaction_energy_eV": {"rev-vdW-DF2": -1.22, "r²SCAN+rVV10": -1.28, "optB88-vdW": -1.22, "RPBE": -1.4}}, {"step": "WOCl3* → WOCl3(g)", "rev-vdW-DF2": [5.07, 5.07, -33.8, -24.6, -18.1], "r²SCAN+rVV10": [5.44, 5.44, -37.8, -27.9, -20.9], "optB88-vdW": [5.01, 5.01, -33.2, -24.1, -17.7], "RPBE": [3.43, 3.43, -16.4, -10.2, -5.9], "log10_prefactor": 20.0}]}, "by_thermodynamics": {"about": "Each reactant's most favourable overall reaction by itself or with the film, whatever its rate, among the calculated solids and this network's gases, by rev-vdW-DF2's free energy at 300 °C.", "WOCl4": "none", "AlH3(N(CH3)3)": {"reaction": "3 W(s) + AlH3(N(CH3)3)(g) → AlN(s) + 3 WC(s) + 6 H2(g)", "electronic energy, and free energy at 200, 300 and 400 °C with each gas at 1 bar, in eV": {"rev-vdW-DF2": [-3.21, -6.76, -7.28, -7.81], "r²SCAN+rVV10": [-3.03, -6.58, -7.1, -7.63], "optB88-vdW": [-3.17, -6.72, -7.24, -7.77], "RPBE": [-1.87, -5.41, -5.94, -6.47]}, "agreement": "The functionals agree on the sign at 300 °C, where they differ by up to 1.34 eV, or 19% of its mean size."}}, "decomposition_in_the_gas": {"method": "Single points in Gaussian bases in our DFT code, on PBE0-D3(BJ) structures, for the single steps that a search with the learned potential OrbMol-v2 found likeliest. Saddles have transition-state theory's rates, and bonds that break without one a ceiling, from rejoining at every collision. The rates are for 10 Pa of the vapour in 100 Pa of N2, and are forward ones alone, so less is lost where the products rejoin. Surfaces, chains and routes of several steps aren't counted, and can be far faster. Against 5 measured rates of silanes' and aluminium alkyls' eliminations at high pressure, the rates were off by a mean factor of 18.1 in ωB97M-V, 19.8 in PBE0-D3(BJ) and 86.0 in r²SCAN-D4. As free-energy barriers, in ωB97M-V, 8 differences between them of over 0.2 eV (0.68 on average) were 29% off, and 100% had the right sign. So ωB97M-V missed our pass mark (tenfold, with differences under 50% off and 85% right in sign). No transition metal's rate was checked, nor the slowing at low pressure. These rates aren't in the simulation.", "WOCl4": {"fastest_at_400_°C": "WOCl4 → WOCl3 + Cl", "log10 of a ceiling on the calculated channels' forward rate per second at 200, 300 and 400 °C": {"ωB97M-V": [-11.9, -7.3, -4.2], "PBE0-D3(BJ)": [-13.7, -8.6, -5.3], "r²SCAN-D4": [-15.8, -10.2, -6.5], "ωB97M(2)": [-13.5, -8.5, -5.1], "CCSD(T)": [-12.6, -7.8, -4.6]}}, "AlH3(N(CH3)3)": {"fastest_at_400_°C": "AlH3(N(CH3)3) → AlH3 + N(CH3)3", "log10 of a ceiling on the calculated channels' forward rate per second at 200, 300 and 400 °C": {"ωB97M-V": [2.3, 4.2, 5.3], "PBE0-D3(BJ)": [2.3, 4.2, 5.3], "r²SCAN-D4": [2.0, 4.1, 5.2], "ωB97M(2)": [2.2, 4.2, 5.3], "CCSD(T)": [2.1, 4.1, 5.3]}}}}, "simulated_growth": {"about": "Simulated every 25 °C. Growth is the metal's atoms a nm² in the last cycle, and counts from 0.15. It's unlimited, as in chemical vapour deposition, if it's over 30 or if a dose of the precursor by itself still deposits over a quarter as much after 200 to 1,900 s of it, on the shared steps, which lack any traps or routes that this cycle's add. That deposit may then still be changing, by tenfold or more. What one reactant deposits otherwise is named at about that share, and etching is a net loss of the metal. Such rates assume an endless supply of gas. Self-limited growth needn't be saturated, since the cycle may clear the residues that stop a reactant by itself. A window is where growth is self-limited, the metal's share of the deposit is within 9 at.% of the film's, the precursor doesn't go on depositing with its residues, and no foreign solid is named. One is named only if it's favoured at the end of every dose (in unlimited growth, of the precursor's), among the elements and the incomplete set of compounds, nearly all binary, that were calculated. The face also has to hold over one atom a nm² of each of its foreign elements, even if only in whole ligands, so a solid may be favoured within a window too. Of several, the one that gains most for each of its atoms is named, though another may be more stable. Where the cycles swing, and no solid passes that test in all of them, one that passes it in over half of them is named. All four functionals put every checked deposition from a halide, a carbonyl or RuO4 too far uphill, by about half of its enthalpy's mean size, so a lack of growth, or etching, may be false even where they agree.", "doubt": "No calculated solid limits how fast AlHCl2 can leave, so that volatility is assumed. AlCl or WCl4 or WO2Cl2 or WOCl3 leaves as fast as its vapour pressure in the model allows at 50 and 175 to 250 °C in rev-vdW-DF2; 75 to 100 and 275 to 350 °C in r²SCAN+rVV10; 150 to 225 °C in optB88-vdW. That rate is an upper bound, and the pressure can be several powers of ten off, so any etching, onset or end of growth there is unsure. At 50, 150 to 175 and 275 °C in rev-vdW-DF2; 300 °C in r²SCAN+rVV10; 150 to 175 and 275 to 350 °C in optB88-vdW; 150 °C in RPBE the cycles don't settle, but swing, and their mean is given. Such swings need the model's uniform layer, and may not be real. Near or below the simulated amounts of O*, DFT's layers rebuild the face or react, so their saturation is unsure, and a real face may go on reacting. Whether rev-vdW-DF2 has a window rests on which adsorbates are assumed to crowd each other.", "rev-vdW-DF2": {"outcomes": {"50 to 75 °C": "growth, with solid Al2O3 favoured; the co-reactant by itself, from the clean face, goes on depositing its own metal", "100 to 125 °C": "no growth of W, with solid AlN favoured; the co-reactant by itself, from the clean face, goes on depositing its own metal", "150 °C": "growth, off the film's composition, with solid WC favoured; the co-reactant by itself, from the clean face, goes on depositing its own metal", "175 °C": "no growth of W, with solid WC favoured; the co-reactant by itself, from the clean face, goes on depositing its own metal", "200 °C": "the cycles deposit an excess of the co-reactant's metal, with solid WC favoured; the co-reactant by itself, from the clean face, goes on depositing its own metal", "225 °C": "the cycles deposit an excess of the co-reactant's metal, off the film's composition, with solid Al2O3 favoured; the co-reactant by itself, from the clean face, goes on depositing its own metal", "250 to 275 °C": "the cycles deposit an excess of the co-reactant's metal, off the film's composition, with solid WC favoured; the co-reactant by itself, from the clean face, goes on depositing its own metal", "300 to 325 °C": "the cycles deposit an excess of the co-reactant's metal, off the film's composition, with solid C favoured; the co-reactant by itself, from the clean face, goes on depositing its own metal", "350 °C": "the cycles deposit an excess of the co-reactant's metal, off the film's composition, with solid WC favoured; the co-reactant by itself, from the clean face, goes on depositing its own metal", "375 °C": "the cycles deposit an excess of the co-reactant's metal, off the film's composition, with solid Al2O3 favoured; the co-reactant by itself, from the clean face, goes on depositing its own metal", "400 to 450 °C": "the cycles deposit an excess of the co-reactant's metal, with solid Al2O3 favoured; the co-reactant by itself, from the clean face, goes on depositing its own metal", "475 to 550 °C": "the cycles deposit an excess of the co-reactant's metal, off the film's composition, with solid Al2O3 favoured; the co-reactant by itself, from the clean face, goes on depositing its own metal", "575 to 600 °C": "the cycles deposit an excess of the co-reactant's metal, off the film's composition, with solid WC favoured; the co-reactant by itself, from the clean face, goes on depositing its own metal", "625 to 650 °C": "the cycles deposit an excess of the co-reactant's metal, off the film's composition; the co-reactant by itself, from the clean face, goes on depositing its own metal"}, "°C": [100, 150, 200, 250, 300, 350, 400], "W in a cycle": [0, 0.27, 0.067, 9.0, 1.2, 1.6, 0.14], "Al in a cycle": [0, 20, 490, 290000, 1100000, 7700000, 3700000], "W from the precursor alone": [0.021, 0, 0, 0, 0, 0, 0], "atoms from AlH3(N(CH3)3) alone, in one dose after a long exposure of the clean face": [31, 1400, 23000, 180000, 1300000, 8500000, 11000000], "still_changing_in_the_last_cycle": "300 to 350 and 400 °C", "where_the_layer_swings_from_cycle_to_cycle_so_that_the_last_ones'_mean_is_given": "50, 150 to 175 and 275 °C"}, "r²SCAN+rVV10": {"outcomes": {"50 to 75 °C": "no growth of W, with solid Al2O3 favoured", "100 to 275 °C": "no growth of W, with solid Al2O3 favoured; the co-reactant by itself, from the clean face, goes on depositing its own metal", "300 °C": "the cycles deposit an excess of the co-reactant's metal, with solid Al2O3 favoured; the co-reactant by itself, from the clean face, goes on depositing its own metal", "325 to 425 °C": "the cycles deposit an excess of the co-reactant's metal, off the film's composition, with solid Al2O3 favoured; the co-reactant by itself, from the clean face, goes on depositing its own metal", "450 to 650 °C": "the cycles deposit an excess of the co-reactant's metal, with solid Al2O3 favoured; the co-reactant by itself, from the clean face, goes on depositing its own metal"}, "°C": [100, 150, 200, 250, 300, 350, 400], "W in a cycle": [0.09, 0, 0, 0, 0.0098, 0.43, 0.58], "Al in a cycle": [0, 0, -0.008, 110, 68000, 400000], "W from the precursor alone": [0, 0, 0, 0, 0, 0, 0], "atoms from AlH3(N(CH3)3) alone, in one dose after a long exposure of the clean face": [0.28, 8.5, 300, 4400, 35000, 260000, 1600000], "still_changing_in_the_last_cycle": "450 to 475 °C", "where_the_layer_swings_from_cycle_to_cycle_so_that_the_last_ones'_mean_is_given": "300 °C", "at_275_°C_where_the_cycles_give_no_growth": {"left_on_each_nm2": {"Al*": 14, "O*": 13, "AlCl*": 11, "C2*": 0.43}}}, "optB88-vdW": {"outcomes": {"50 to 75 °C": "no growth of W, with solid Al2O3 favoured; the co-reactant by itself, from the clean face, goes on depositing its own metal", "100 to 125 °C": "no growth of W, with solid AlN favoured; the co-reactant by itself, from the clean face, goes on depositing its own metal", "150 to 175 °C": "the cycles deposit an excess of the co-reactant's metal, with solid AlN favoured; the co-reactant by itself, from the clean face, goes on depositing its own metal", "200 °C": "the cycles deposit an excess of the co-reactant's metal, off the film's composition, with solid Al4C3 favoured; the co-reactant by itself, from the clean face, goes on depositing its own metal", "225 °C": "the cycles deposit an excess of the co-reactant's metal, off the film's composition, with solid Al2O3 favoured; the co-reactant by itself, from the clean face, goes on depositing its own metal", "250 to 350 °C": "the cycles deposit an excess of the co-reactant's metal, off the film's composition, with solid WC favoured; the co-reactant by itself, from the clean face, goes on depositing its own metal", "375 °C": "the cycles deposit an excess of the co-reactant's metal, off the film's composition, with solid Al2O3 favoured; the co-reactant by itself, from the clean face, goes on depositing its own metal", "400 to 425 °C": "the cycles deposit an excess of the co-reactant's metal, with solid Al2O3 favoured; the co-reactant by itself, from the clean face, goes on depositing its own metal", "450 to 525 °C": "the cycles deposit an excess of the co-reactant's metal, off the film's composition, with solid Al2O3 favoured; the co-reactant by itself, from the clean face, goes on depositing its own metal", "550 to 600 °C": "the cycles deposit an excess of the co-reactant's metal, off the film's composition, with solid C favoured; the co-reactant by itself, from the clean face, goes on depositing its own metal", "625 to 650 °C": "the cycles deposit an excess of the co-reactant's metal, off the film's composition; the co-reactant by itself, from the clean face, goes on depositing its own metal"}, "°C": [100, 150, 200, 250, 300, 350, 400], "W in a cycle": [0, 0.052, 0.15, 9.3, 5.3, 6.7, 0], "Al in a cycle": [0, 7.8, 1600, 450000, 2800000, 11000000, 300000], "W from the precursor alone": [0.02, 0, 0, 0, 0, 0, 0], "atoms from AlH3(N(CH3)3) alone, in one dose after a long exposure of the clean face": [63, 2600, 41000, 280000, 1900000, 11000000, 11000000], "still_changing_in_the_last_cycle": "400 to 425 °C", "earlier_cycles_that_did_grow_where_the_last_doesn't,_if_ten_or_more": {"50 °C": 17}, "where_the_layer_swings_from_cycle_to_cycle_so_that_the_last_ones'_mean_is_given": "150 to 175 and 275 to 350 °C", "at_125_°C_where_the_cycles_give_no_growth": {"left_on_each_nm2": {"Al*": 14, "AlCl*": 11, "Cl*": 6.4, "CN*": 1.3}, "most_limiting_step": "AlCl* → AlCl(g), in the dose and purge of AlH3(N(CH3)3). Its barrier on the bare face is 2.75 eV. Made ten times faster both ways, it raises the growth a few cycles later from 2.6e-06 to 0.0017, the most of 2 tried that pile up no residue. Over the last 20 of 200 more cycles the mean growth is 0.0079 with that haste, and 2.6e-06 without. The gas's vapour pressure may be what limits it."}}, "RPBE": {"outcomes": {"50 to 75 °C": "no growth of W, with solid Al2O3 favoured", "100 to 125 °C": "no growth of W; the co-reactant by itself, from the clean face, goes on depositing its own metal", "150 °C": "the cycles deposit an excess of the co-reactant's metal, with solid Al2O3 favoured; the co-reactant by itself, from the clean face, goes on depositing its own metal", "175 to 300 °C": "the cycles deposit an excess of the co-reactant's metal, off the film's composition; the co-reactant by itself, from the clean face, goes on depositing its own metal", "325 °C": "the cycles deposit an excess of the co-reactant's metal, off the film's composition, with solid WC favoured; the co-reactant by itself, from the clean face, goes on depositing its own metal", "350 to 500 °C": "the cycles deposit an excess of the co-reactant's metal, with solid Al2O3 favoured; the co-reactant by itself, from the clean face, goes on depositing its own metal", "525 to 650 °C": "etching, with solid WC favoured; the co-reactant by itself, from the clean face, goes on depositing its own metal"}, "°C": [100, 150, 200, 250, 300, 350, 400], "W in a cycle": [0, 0.09, 1.4, 6.4, 12, 0, 0], "Al in a cycle": [0, 20, 1200, 14000, 120000, 160000, 420000], "W from the precursor alone": [0, 0, 0, 0, 0, -0.009, -0.38], "atoms from AlH3(N(CH3)3) alone, in one dose after a long exposure of the clean face": [1.0, 51, 1200, 14000, 110000, 730000, 3300000], "still_changing_in_the_last_cycle": "350 to 500 °C", "where_the_layer_swings_from_cycle_to_cycle_so_that_the_last_ones'_mean_is_given": "150 °C", "at_125_°C_where_the_cycles_give_no_growth": {"left_on_each_nm2": {"Al*": 7.2, "Cl*": 3.0, "H*": 2.4, "AlCl*": 2.0}, "most_limiting_step": "WCl* → W* + Cl*, in the dose and purge of WOCl4. Its barrier on the bare face is 0.77 eV. Made ten times faster both ways, it raises the growth a few cycles later from 0.14 to 0.53, the most of 17 tried that pile up no residue. Over the last 20 of 200 more cycles the mean growth is 0.53 with that haste, and 0.14 without. It makes a bare adatom, which real growth may not need."}}, "rev-vdW-DF2, if every adsorbate crowds every other": {"50 to 100 °C": "no growth of W", "125 °C": "no growth of W, with solid WCl2 favoured", "150 °C": "no growth of W, with solid WCl4 favoured", "175 to 275 °C": "no growth of W, with solid WCl3 favoured", "300 °C": "no growth of W", "325 to 575 °C": "self-limited growth", "600 °C": "growth; the co-reactant by itself, from the clean face, goes on depositing its own metal", "625 to 650 °C": "no growth of W, with solid W17O47 favoured; the co-reactant by itself, from the clean face, goes on depositing its own metal"}, "rev-vdW-DF2, if a metal atom can join or leave the film with one halogen, as at a kink": {"50 to 75 °C": "growth, with solid Al2O3 favoured; the co-reactant by itself, from the clean face, goes on depositing its own metal", "100 to 125 °C": "no growth of W, with solid AlN favoured; the co-reactant by itself, from the clean face, goes on depositing its own metal", "150 °C": "growth, off the film's composition, with solid WC favoured; the co-reactant by itself, from the clean face, goes on depositing its own metal", "175 °C": "no growth of W, with solid WC favoured; the co-reactant by itself, from the clean face, goes on depositing its own metal", "200 °C": "the cycles deposit an excess of the co-reactant's metal, off the film's composition, with solid WC favoured; the co-reactant by itself, from the clean face, goes on depositing its own metal", "225 °C": "the cycles deposit an excess of the co-reactant's metal, off the film's composition, with solid Al2O3 favoured; the co-reactant by itself, from the clean face, goes on depositing its own metal", "250 to 275 °C": "the cycles deposit an excess of the co-reactant's metal, off the film's composition, with solid WC favoured; the co-reactant by itself, from the clean face, goes on depositing its own metal", "300 °C": "the cycles deposit an excess of the co-reactant's metal, off the film's composition, with solid C favoured; the co-reactant by itself, from the clean face, goes on depositing its own metal", "325 to 350 °C": "the cycles deposit an excess of the co-reactant's metal, off the film's composition, with solid WC favoured; the co-reactant by itself, from the clean face, goes on depositing its own metal", "375 °C": "the cycles deposit an excess of the co-reactant's metal, off the film's composition, with solid Al2O3 favoured; the co-reactant by itself, from the clean face, goes on depositing its own metal", "400 to 450 °C": "the cycles deposit an excess of the co-reactant's metal, with solid Al2O3 favoured; the co-reactant by itself, from the clean face, goes on depositing its own metal", "475 to 550 °C": "the cycles deposit an excess of the co-reactant's metal, off the film's composition, with solid Al2O3 favoured; the co-reactant by itself, from the clean face, goes on depositing its own metal", "575 to 600 °C": "the cycles deposit an excess of the co-reactant's metal, off the film's composition, with solid WC favoured; the co-reactant by itself, from the clean face, goes on depositing its own metal", "625 to 650 °C": "the cycles deposit an excess of the co-reactant's metal, off the film's composition; the co-reactant by itself, from the clean face, goes on depositing its own metal"}}, "one_simulated_cycle": {"about": "The mean of the last 26 of the 100 cycles, which swing, of rev-vdW-DF2's simulation at 50 °C, on each nm². Only the largest amounts are given.", "doses": [{"dose": "WOCl4", "gases_given_off_less_taken_up": {"WOCl4(g)": -1.1, "WO2Cl2(g)": 0.53, "AlCl3(g)": 0.51, "H2(g)": 0.5, "N(CH3)3(g)": 0.41, "AlHCl2(g)": 0.23, "AlH3(N(CH3)3)(g)": 0.033}, "left_after_its_purge": {"H*": 14, "O*": 9.1, "Al(N(CH3)3)*": 2.6, "Cl*": 0.94, "AlCl3*": 0.4, "WOCl3*": 0.34}}, {"dose": "AlH3(N(CH3)3)", "gases_given_off_less_taken_up": {"AlH3(N(CH3)3)(g)": -1.2, "H2(g)": 1.1, "N(CH3)3(g)": 0.72, "AlCl3(g)": 0.39}, "left_after_its_purge": {"H*": 14, "O*": 9.1, "Al(N(CH3)3)*": 2.5, "Cl*": 1.2, "Al*": 0.73, "AlH(N(CH3)3)*": 0.48}}]}, "simulated_window_up_to_400_°C": {"rev-vdW-DF2": "none", "r²SCAN+rVV10": "none", "optB88-vdW": "none", "RPBE": "none", "agreement": "No functional has one.", "rev-vdW-DF2, if every adsorbate crowds every other": "325 to 400 °C", "rev-vdW-DF2, if the steps whose tops weren't found have no barrier": "none", "rev-vdW-DF2, if a metal atom can join or leave the film with one halogen, as at a kink": "none"}}